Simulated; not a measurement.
{"formula": "FeO", "space_group": "C2/m", "property": "surface energy and band edges", "of": {"face": "(1 0 0)", "termination": "FeO, with FeO at 2.23 Å beneath it as cut"}, "method": {"name": "r²SCAN+U (U = 2.5 eV on Fe) on a slab", "program": "dft"}, "notes": ["The cut breaks 21.9 Fe–O (2.23 Å) bonds per nm², for the two new faces together.", "In the slab's middle, the orbitals that have a U started from the crystal's own filling. Near its faces they went on from a thinner slab's, which had started from that too. The free atoms were slightly shaken. The outer ions' other fillings weren't searched, and one may lie lower.", "The slab is bare and stoichiometric. A learned potential (PET-OMat) chose its cut and starting positions, from which r²SCAN+U relaxed it, with its middle held.", "The remaining notes are on the crystal's structure and ground state.", "The crystal's structure is within 0.1 Å of space group Immm.", "A real form can lie above another if it is made at high pressure or temperature. DFT can also misrank two forms, as r²SCAN puts rutile above anatase, and hcp Co above bcc.", "In our tests on oxides, the gap in r²SCAN with a U missed measured ones by 0.5 eV on average, and was about as often too wide as too narrow.", "r²SCAN+U can choose the wrong magnetic order, or give one to a crystal that really has none.", "With a U, an order of the d orbitals can distort a crystal far more than it really does."], "caution": "Some of these results are doubtful; see the notes after them.", "structure": {"cell": {"a": 5.33, "b": 3.096, "c": 2.956, "beta": 123.14}, "sites": [["Fe", "2a", 0, 0, 0], ["O", "2d", 0, 0.5, 0.5]], "relaxed_in": "r²SCAN+U (U = 2.5 eV on Fe)", "starting_structure": "a measured one from the Crystallography Open Database", "slab": {"atoms": 36, "thickness_A": 20.1, "surface_cell": {"a": 3.1, "b": 5.91, "gamma": 90.0}}}, "values": {"surface_energy_J_per_m2": null, "ionisation_energy_eV": null, "electron_affinity_eV": null}, "ground_state": {"method": "r²SCAN+U", "program": "dft", "energy_above_hull_meV_per_atom": 31, "magnetic_order": "antiferromagnetic", "kind_of_order_is_decided_in_this_method": false}, "notes_on_the_results": {"notes": ["The slab, or the cell that it's set against, may not have kept the crystal's state of spins and orbitals. So its figures are unreliable, and none is given as a value.", "The remaining notes are on the crystal's structure and ground state.", "The crystal's relaxation began in space group R-3m with 2 atoms in the primitive cell, and didn't keep that symmetry.", "Another structure of this formula, one from the Materials Project in space group C2/c, lies 14 meV per atom below the crystal.", "The lowest calculated mixture of competing phases rests on the fitted energy of Fe, with which that metal's compounds are usually off by 0.1 eV for each of its atoms, and seldom by over 0.3. Alloys and other metal-rich compounds of Fe are left out in r²SCAN+U, and one of them might lower the mixture.", "The magnetic order is undecided, since a last start reached a state below the one that is given, and no other orders were tried there.", "The magnetic order is in doubt, since the runs that ranked the orders may have filled the orbitals differently.", "Relaxed from bonds that are long and short in turn from ion to ion, which the starting structure's symmetry forbids, the crystal reaches a state with opposed spins that lies 23 meV per Fe below the state that is given, with a gap of about 1.6 eV. That shifts atoms by up to 0.15 Å, and the gain includes any tilts or other moves that come with it. So it would distort, and the values are the undistorted crystal's."], "on_the_method": {"known_error": "None applies, since it gives no value."}}, "run_times": {"this_property": ["The learned potential PET-OMat, first guess at the structure, which DFT may not use (4 atoms): 10 s on 4 vCPUs (AMD EPYC).", "The learned potential PET-OMat, screening and relaxations of candidate slabs, 3 runs (at most 96 atoms): from 32 s (1 face) to 99 s (12 faces) on 16 vCPUs (AMD EPYC), summing to 2.8 min.", "r²SCAN+U relaxation in a fixed cell, 10 runs (spin-polarised): from 11 s (4 atoms, 336 k-points, 5 steps) to 9.0 min (36 atoms, 18 k-points, cell with vacuum, 18 steps) on 16 vCPUs (AMD EPYC), summing to 19 min.", "r²SCAN+U single point, 4 runs (4 atoms, spin-polarised): from 8 s (336 k-points) to 16 s (880 k-points) on 4 vCPUs (AMD EPYC), summing to 42 s.", "r²SCAN+U single point, 7 runs (spin-polarised, cell with vacuum): from 19 s (28 atoms, 12 k-points) to 99 s (44 atoms, 40 k-points) on 16 vCPUs (AMD EPYC), summing to 5.7 min.", "r²SCAN+U single point with band energies, 3 runs (spin-polarised, cell with vacuum): from 1.7 min (36 atoms, 28 k-points, bands at 38 k-points) to 2.6 min (36 atoms, 28 k-points, bands at 53 k-points) on 16 vCPUs (AMD EPYC), summing to 6.7 min.", "r²SCAN+U single point with band energies (4 atoms, 196 k-points, bands at 1 k-point, spin-polarised): 6 s on 4 vCPUs (AMD EPYC).", "HSE06 single point with band energies (4 atoms, 196 k-points, bands at 2 k-points, spin-polarised): 9 s on 16 vCPUs (AMD EPYC).", "HSE06 single point, with its SCF unconverged (28 atoms, 12 k-points, spin-polarised, cell with vacuum): 3.8 min on 16 vCPUs (AMD EPYC).", "HSE06 single point (28 atoms, 12 k-points, spin-polarised, cell with vacuum): 2.1 h on 16 vCPUs (AMD EPYC).", "Together these used 44 vCPU-hours.", "These runs were for 3 cuts of its faces together."]}}